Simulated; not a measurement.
{"formula": "Cs3SnS3", "space_group": "C2/c", "property": "electric field gradients and quadrupole couplings", "method": {"name": "r²SCAN+rVV10", "program": "dft", "known_error": "In our tests on 74 crystals, 83 quadrupole couplings of various elements lay typically 10% from the measured ones, and within 25% four times in five, though small ones can be far off."}, "notes": ["The gradients are for atoms at rest. Vzz is the tensor's principal value of largest size. A coupling is the size of eQVzz/h, for the isotope's tabulated quadrupole moment Q (Stone, IAEA, INDC(NDS)-0833, 2021). A site's number counts its element's sites in the structure's order.", "Spin–orbit coupling is left out, which can move the gradients at and beside Sn. In our tests it moved some heavy elements' by next to nothing, and Bi's in Bi₂Se₃ by over half.", "The remaining notes are on the crystal's structure and ground state.", "The gap in r²SCAN+rVV10 is typically 20 to 30% too narrow, by our tests."], "caution": "Some of these results are doubtful; see the notes after them.", "values": {"sites": {"Cs1": {"Vzz_1e21_V_per_m2": -3.34, "asymmetry": 0.0, "isotope": "133Cs", "quadrupole_coupling_size_MHz": 0.277, "highest_NQR_line_MHz": 0.059}, "Cs2": {"Vzz_1e21_V_per_m2": -12.3, "asymmetry": 0.22, "isotope": "133Cs", "quadrupole_coupling_size_MHz": 1.02, "highest_NQR_line_MHz": 0.218}, "Cs3": {"Vzz_1e21_V_per_m2": -4.6, "asymmetry": 0.97, "isotope": "133Cs", "quadrupole_coupling_size_MHz": 0.381, "highest_NQR_line_MHz": 0.073}, "Cs4": {"Vzz_1e21_V_per_m2": 7.9, "asymmetry": 0.44, "isotope": "133Cs", "quadrupole_coupling_size_MHz": 0.655, "highest_NQR_line_MHz": 0.138}, "Sn": {"Vzz_1e21_V_per_m2": -4.26, "asymmetry": 0.5}, "S1": {"Vzz_1e21_V_per_m2": 13.1, "asymmetry": 0.12, "Vzz_axis": "towards a neighbouring Sn", "isotope": "33S", "quadrupole_coupling_size_MHz": 22.0, "highest_NQR_line_MHz": 11.0}, "S2": {"Vzz_1e21_V_per_m2": 13.2, "asymmetry": 0.16, "Vzz_axis": "towards a neighbouring Sn", "isotope": "33S", "quadrupole_coupling_size_MHz": 22.2, "highest_NQR_line_MHz": 11.1}, "S3": {"Vzz_1e21_V_per_m2": 14.0, "asymmetry": 0.12, "Vzz_axis": "towards a neighbouring Sn", "isotope": "33S", "quadrupole_coupling_size_MHz": 23.5, "highest_NQR_line_MHz": 11.8}}}, "structure": {"cell": {"a": 16.356, "b": 13.026, "c": 9.387, "beta": 97.01}, "sites": [["Cs", "4e", 0, 0.078, 0.25], ["Cs", "4e", 0, 0.4039, 0.25], ["Cs", "8f", 0.0976, 0.3081, 0.6285], ["Cs", "8f", 0.216, 0.0317, 0.6725], ["Sn", "8f", 0.1709, 0.2596, 0.047], ["S", "8f", 0.0801, 0.1349, 0.9252], ["S", "8f", 0.1196, 0.4297, 0.9808], ["S", "8f", 0.1793, 0.2316, 0.3031]], "relaxed_in": "r²SCAN+rVV10", "starting_structure": "a guess, made by putting other elements into another crystal's structure, and relaxing or resizing it with learned potentials"}, "ground_state": {"method": "r²SCAN+rVV10", "program": "dft", "energy_above_hull_meV_per_atom": 0, "magnetic_order": "none"}, "notes_on_the_results": {"notes": ["By Löwdin's projections, S1's p orbital along the axis of Vzz holds 1.33 electrons, and the two across it 1.69 each on average; S2's p orbital along the axis of Vzz holds 1.34 electrons, and the two across it 1.69 each on average; S3's p orbital along the axis of Vzz holds 1.34 electrons, and the two across it 1.69 each on average. These counts move charge from anions to cations, so they compare only between sites with like neighbours, and to about 0.03 electron. In our tests such counts followed large changes of a gradient, but not always those of about 10%.", "Where the asymmetry is near 1, Vzz's sign and axis say little.", "The remaining notes are on the crystal's structure and ground state.", "The crystal's relaxation moved far from the starting structure."]}, "run_times": {"this_property": ["r²SCAN+rVV10 single point with electric field gradients (28 atoms, 48 k-points): 25 s on 16 vCPUs (Intel Xeon).", "r²SCAN+rVV10 single point (28 atoms, 48 k-points): 50 s on 16 vCPUs (Intel Xeon).", "Together these used 20 vCPU-minutes."]}}